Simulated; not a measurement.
{"formula": "TeO2", "space_group": "P4_12_12", "property": "a dopant's or impurity's charge states, levels and formation energy", "of": {"defect": "interstitial Fe"}, "series": ["Guests between the atoms in TeO2 (P4_12_12)", "Fe between the atoms in different crystals"], "results": {"r²SCAN": {"method": {"name": "r²SCAN supercell at one k-point, searched from several starting structures in PBEsol, corrected for its size, and set against HSE06's band edges", "program": "VASP 6.6.1 for the supercells and the alignment of the band edges, and our DFT code for the host's permittivities, gap in HSE06 and competing phases, with our own scripts for the search, the relaxations and the size correction", "known_error": "As it's run here, against 10 measured levels of interstitials (all in Si or Ge), this method was 0.08 eV off on average, or 7% of the gap (18% at worst), where guessing mid-gap is 27% off. Any that it didn't find in the gap (2) count as at its edge. That passed our mark. The tests of the method as it's run here weren't blind: the calculation, and our rules for which values count, were refined after results on those cases had been seen, though nothing was fitted to them. Formation energies were checked only for 8 interstitial 3d metals in Si, and were 0.43 eV (16%) from measured ones on average, and mostly too low.", "formation_energies": "They are VASP's, and aren't shifted to our DFT code's, since no repeat in that code gave one. Only one of the host's elements is set by our DFT code's formation energy of the host. VASP's PAW files here are lighter, and on 247 binary compounds such files' formation energies differed from our DFT code's by 2% on average, but by up to 0.6 eV an ion in oxides."}, "values": {"stable_charges": null, "transition_levels": null, "formation_energy_with_fermi_level_at_valence_band_top_eV": null, "formation_energy_with_fermi_level_in_mid_gap_eV": null}}, "HSE06": {"method": {"name": "HSE06 supercell at one k-point, with the atoms relaxed from where r²SCAN left them after a search in PBEsol, and corrected for its size", "program": "Our DFT code, after the semilocal runs in VASP 6.6.1, with our own scripts for the search, the relaxations and the size correction", "known_error": "As it's run here, against 9 measured levels of interstitials (all in Si or Ge), this method was 0.13 eV off on average, or 12% of the gap (28% at worst), where guessing mid-gap is 26% off. Any that it didn't find in the gap (2) count as at its edge. That missed our pass mark, since it lacked over a fifth of the levels. It gave no value for 1 more. The tests of the method as it's run here weren't blind: the calculation, and our rules for which values count, were refined after results on those cases had been seen, though nothing was fitted to them."}, "values": {"stable_charges": null, "transition_levels": null}}, "DD-RSH-CAM": {"method": {"name": "DD-RSH-CAM supercell at one k-point, with the atoms relaxed from where r²SCAN left them after a search in PBEsol, and corrected for its size", "program": "Our DFT code, after the semilocal runs in VASP 6.6.1, with our own scripts for the search, the relaxations and the size correction", "known_error": "As it's run here, against 9 measured levels of interstitials (all in Si or Ge), this method was 0.23 eV off on average, or 20% of the gap (54% at worst), and mostly too high, where guessing mid-gap is 26% off. Any that it didn't find in the gap (2) count as at its edge. That missed our pass mark, since it lacked over a fifth of the levels. It gave no value for 1 more. The tests of the method as it's run here weren't blind: the calculation, and our rules for which values count, were refined after results on those cases had been seen, though nothing was fitted to them."}, "values": {"stable_charges": null, "transition_levels": null}}}, "explaining_quantities": {"about": "These are for the first supercell, and the charges that came out stable, except those whose energy is only an estimate. Each functional relaxes from the last one's structure, and stops once it's predicted to gain under 8 meV more (16 in r²SCAN, after its first step), so distances may be a few hundredths of an Å off its own minimum, or still the last one's. One k-point can split bonds that should be equal, by as much as 6% for a soft centre in a narrow gap, and so a splitting of that size doesn't show a real distortion. A guest's move off its site may be false too. Orbitals are Kohn–Sham ones at the supercell's one k-point, which misses the band edges, and count from that functional's own valence-band top with no correction for the cell's charge, so they aren't transition levels. The nearest atoms needn't all be bonded.", "host_band_edges_on_r²SCAN's_structure_with_the_mean_potentials_aligned": {"r²SCAN": {"valence_band_top_eV": 0.0, "conduction_band_bottom_eV": 3.41}, "HSE06": {"valence_band_top_eV": -0.56, "conduction_band_bottom_eV": 3.61}}, "r²SCAN": {"moments_and_shares": "within VASP's atomic spheres", "by_charge": {"+5": {"is_settled": false, "nearest_atoms_Å": {"O": [1.69, 1.79, 1.84, 1.95, 2.02]}, "largest_move_of_a_host_atom_Å": 0.89, "the_cell's_moment_μB": 1, "moment_on_the_guest_μB": 1.64, "highest_filled_orbital": {"eV": 0.21, "percent_on_the_guest": 55}, "lowest_empty_orbital": {"eV": 0.65, "percent_on_the_guest": 7}}, "+4": {"is_settled": false, "nearest_atoms_Å": {"O": [1.83, 1.88, 1.93, 1.97, 1.97]}, "largest_move_of_a_host_atom_Å": 0.53, "the_cell's_moment_μB": 4, "moment_on_the_guest_μB": 3.32, "highest_filled_orbital": {"eV": -0.08, "percent_on_the_guest": 1}, "lowest_empty_orbital": {"eV": 0.46, "percent_on_the_guest": 42}}, "+3": {"is_settled": false, "nearest_atoms_Å": {"O": [1.88, 1.91, 1.94, 1.95]}, "largest_move_of_a_host_atom_Å": 0.42, "the_cell's_moment_μB": 5, "moment_on_the_guest_μB": 3.96, "highest_filled_orbital": {"percent_on_the_guest": 2}, "lowest_empty_orbital": {"eV": 1.42, "percent_on_the_guest": 86}}, "+2": {"is_settled": false, "nearest_atoms_Å": {"O": [1.96, 2.0, 2.03, 2.07]}, "largest_move_of_a_host_atom_Å": 0.4, "the_cell's_moment_μB": 4, "moment_on_the_guest_μB": 3.52, "highest_filled_orbital": {"eV": 1.6, "percent_on_the_guest": 88}, "lowest_empty_orbital": {"eV": 2.83, "percent_on_the_guest": 73}}, "-1": {"is_settled": false, "nearest_atoms_Å": {"O": [1.83, 1.84, 1.86], "Te": [2.54]}, "largest_move_of_a_host_atom_Å": 1.49, "the_cell's_moment_μB": 5, "moment_on_the_guest_μB": 3.79, "highest_filled_orbital": {"eV": 1.71, "percent_on_the_guest": 15}, "lowest_empty_orbital": {"eV": 2.59, "percent_on_the_guest": 85}}, "-3": {"is_settled": false, "nearest_atoms_Å": {"O": [1.9, 1.92, 1.99], "Te": [2.41]}, "largest_move_of_a_host_atom_Å": 1.31, "the_cell's_moment_μB": 1, "moment_on_the_guest_μB": 1.18, "highest_filled_orbital": {"eV": 1.52, "percent_on_the_guest": 70}, "lowest_empty_orbital": {"eV": 3.0, "percent_on_the_guest": 55}}}}}, "structure": {"host": {"relaxed_in": "r²SCAN", "relaxed_by": "our DFT code", "cell": {"a": 4.844, "c": 7.703}, "sites": [["Te", "4a", 0.0299, 0.0299, 0], ["O", "8b", 0.1388, 0.2619, 0.1841]], "starting_structure": "a measured one from the Crystallography Open Database"}, "defect_in_r²SCAN": {"supercell_vectors_Å": [[-9.689, 0.0, 0.0], [0.0, -9.689, 0.0], [-4.844, -4.844, 7.703]], "the_16_nearest_atoms_from_the_guest_by_charge_Å": {"+5, not settled": [["O", 0.98, 0.9, -1.04], ["O", 0.82, -1.59, -0.04], ["O", 0.97, 0.24, 1.55], ["O", -1.09, 1.38, 0.83], ["O", -1.09, -0.77, -1.52], ["Te", -2.98, -0.24, 0.6], ["Te", 2.8, -0.24, 1.2], ["Te", 0.03, 2.65, -1.59], ["Te", 0.17, -2.78, -1.44], ["Te", -0.16, 2.2, 2.36], ["O", 0.66, 3.48, -0.04], ["O", -3.37, 0.89, -0.86], ["O", -1.76, -1.47, 2.95], ["O", 1.18, -2.08, -2.87], ["Te", -2.28, -0.23, -2.98], ["Te", -0.25, -2.88, 2.44]], "+4, not settled": [["O", 0.78, -1.65, -0.01], ["O", 0.96, 0.15, 1.61], ["O", -0.97, -0.61, -1.55], ["O", 1.66, 0.77, -0.72], ["O", -1.11, 1.33, 0.93], ["Te", 2.71, -0.08, 0.76], ["Te", 0.09, 2.57, -1.54], ["Te", -2.96, -0.27, 0.58], ["Te", 0.21, -2.81, -1.47], ["Te", -0.17, 2.19, 2.41], ["O", -3.32, 0.88, -0.87], ["O", 0.63, 3.51, 0.0], ["O", -1.69, -1.44, 2.94], ["O", 1.22, -2.09, -2.87], ["O", -1.35, -3.35, 1.07], ["Te", -0.18, -2.86, 2.46]], "+3, not settled": [["O", 0.81, -1.66, 0.37], ["O", 1.73, 0.78, -0.21], ["O", -0.92, -0.89, -1.45], ["O", -0.82, 1.11, 1.38], ["Te", 0.2, 2.57, -1.17], ["O", 1.53, 0.24, 2.47], ["Te", -2.74, -0.38, 0.93], ["Te", 2.79, -0.15, 1.12], ["Te", 0.39, -2.9, -1.06], ["O", -3.02, 0.88, -0.43], ["Te", 0.14, 1.95, 2.81], ["O", -0.51, 0.91, -3.37], ["Te", -2.12, -0.39, -2.89], ["O", 0.77, 3.51, 0.34], ["O", 1.37, -2.23, -2.51], ["O", -1.1, -3.47, 1.42]], "+2, not settled": [["O", -0.79, 1.26, 1.28], ["O", 1.09, -1.66, 0.18], ["O", -0.74, -0.97, -1.62], ["O", 1.84, 0.82, -0.49], ["O", 1.57, 0.23, 2.2], ["Te", -2.59, -0.37, 0.76], ["Te", 0.4, 2.5, -1.31], ["Te", 2.83, -0.12, 0.84], ["O", -2.93, 0.84, -0.64], ["Te", 0.6, -2.85, -1.22], ["Te", 0.27, 2.0, 2.67], ["Te", -1.93, -0.41, -3.02], ["O", 0.95, 3.48, 0.19], ["O", -0.33, 0.87, -3.54], ["O", -1.38, -1.52, 3.12], ["O", -0.99, -3.42, 1.24]], "-1, not settled": [["O", 0.04, 0.82, 1.64], ["O", 0.31, 0.39, -1.77], ["O", 0.59, -1.75, 0.23], ["Te", -2.54, 0.07, 0.09], ["O", -2.25, 1.51, -1.27], ["O", 2.45, 1.58, -0.73], ["Te", 1.28, 2.01, -2.21], ["Te", 1.19, 2.36, 1.91], ["O", 0.34, 3.26, 0.43], ["O", 2.3, -0.95, 2.22], ["Te", 1.07, -2.71, 1.79], ["O", -2.05, -1.34, -2.61], ["Te", 3.59, -0.05, -0.21], ["O", -0.14, -1.98, 3.05], ["O", -2.65, -0.97, 2.33], ["Te", 1.34, -2.89, -2.02]], "-3, not settled": [["O", -1.47, -0.64, 1.03], ["O", -0.63, 1.64, -0.78], ["O", 1.37, 0.1, -1.44], ["Te", 1.14, 1.25, 1.72], ["Te", 1.96, -1.47, -0.02], ["Te", -1.85, -1.57, -0.65], ["O", -0.22, -3.13, -0.2], ["Te", 0.54, 0.74, -3.06], ["O", -0.87, -0.84, -2.98], ["O", 3.14, -0.25, 0.86], ["O", -0.42, 1.64, 2.86], ["O", 1.42, 2.92, 0.79], ["O", 1.69, -2.37, 1.85], ["O", -3.3, -0.14, -1.23], ["Te", -1.86, 3.03, -0.94], ["O", 1.31, -0.48, 3.78]]}}}, "notes": {"on all the methods": ["Charges from +5 to −4 were calculated, in a supercell of 48 atoms whose images lie 9.7 Å apart. There, at one mean-value k-point, away from Γ, VASP relaxed 71 defect structures with PBEsol, and then, with r²SCAN, the best at each charge that the defect held. A relaxation stops, often at its first step in the second functional, once it is predicted to gain under 4 meV more in the first or 8 meV in the second (16 after its first step), and that gain is counted. One that runs out of steps may have up to 50 meV left. The size correction (after Kumagai and Oba) uses a static permittivity of 19 to 24 by axis.", "Only its likeliest places were calculated, so a lower one may have been missed.", "A guest that takes a host atom's site, and leaves that atom between the others, can count as this defect too, but the search often misses such forms. The values aren't compared with those of the two as separate defects, which may cost less.", "Every value leaves out spin–orbit coupling, which in r²SCAN narrows the host's gap by 0.09 eV (3%).", "The host was relaxed with its symmetry kept. On a coarser k-mesh that both codes took, VASP's gap with the supercell's PAW files differs from our DFT code's in HSE06 by +0.014 eV (+0.3%), and in DD-RSH-CAM by −0.061 eV (−1.2%). The conduction-band bottom is set by our DFT code's gap, so depths below it from VASP's cells would change by as much against VASP's own.", "DD-RSH-CAM's share of exact exchange comes from the electronic permittivity in r²SCAN, and wasn't made self-consistent. Fitted to the screening in the random-phase approximation on r²SCAN's bands, its inverse range is 1.34 Å⁻¹.", "The search can miss a lower structure. In the quickest 59 settled defects of a random sample, twelve further random starting structures at each charge that they held lowered the least energy at some Fermi level by over 0.1 eV in 8, in r²SCAN's first supercell, and by up to 1.3 eV (26% of that gap). This record's search had no such random structures.", "To scale any error here, 0.1 eV is 2.4% of this crystal's gap in HSE06. The tests and other runs of ours that the methods' notes cite mostly used earlier builds of the programs."], "on r²SCAN": ["The band edges are HSE06's, by our DFT code, 4.2 eV apart, with the top placed by VASP. Aligned by the mean electrostatic potential, HSE06's valence-band top lies 0.56 eV below r²SCAN's, and its conduction-band bottom 0.20 eV above r²SCAN's, whose gap is 3.41 eV with the supercell's settings. Unless it is said below, a deep level stays put while those edges move, so its depth changes by that edge's shift.", "The defect's levels aren't settled, since at a charge of −4 a rearrangement reached the far half of the cell. Started from the same rearrangement, the perfect supercell gains nothing that matters in PBEsol, so the rearrangement is the defect's own, and reaches too far for this cell.", "The study goes on without counting those runs of the defect, so none of the numbers below is settled. That leaves no calculated state at a charge of −4, though one there may be stable. It may lie far lower, so any formation energy below may be far too high, and any charge beyond those that were calculated is a guess. As the Fermi level rises through the gap, the defect's charge goes from +5 to +4, then +3, then +2, then −1, then −3. (+5/+4) lies 0.07 eV above the valence-band top and 4.09 eV below the conduction-band bottom. (+4/+3) lies 0.12 eV above the valence-band top and 4.05 eV below the conduction-band bottom. (+3/+2) lies 1.50 eV above the valence-band top and 2.66 eV below the conduction-band bottom. (+2/−1) lies 2.72 eV above the valence-band top and 1.44 eV below the conduction-band bottom. It takes more than one electron at once (negative U), and there the charge −2 lies 0.12 eV higher.", "At a charge of +2, with four unpaired electrons and 91% of the atoms' spin on one Fe, it has 4 O at 1.96 to 2.07 Å. At a charge of +3, with five unpaired electrons and 83% of the atoms' spin on one Fe, it has 4 O at 1.88 to 1.95 Å. At a charge of +4, with four unpaired electrons and 84% of the atoms' spin on one Fe, it has 5 O at 1.83 to 1.97 Å. At a charge of −1, with five unpaired electrons and 82% of the atoms' spin on one Fe, it has 3 O at 1.83 to 1.86 Å, and one Te atom has moved 1.5 Å away from it. At a charge of +5, with one unpaired electron and 71% of the atoms' spin on one Fe, it has 5 O at 1.69 to 2.02 Å, and one Te atom has moved 0.9 Å away from it.", "Where the energy is below zero, the defect would form until it had moved the Fermi level.", "At a charge of +3 the defect can capture an electron from the conduction-band bottom, which frees 2.66 eV. Its luminescence isn't settled, since its levels aren't, so these numbers are only for information. The atoms then move, by 3.8 amu^½ Å in mass-weighted distance, and give 0.84 eV to phonons, so the emission peaks at 1.83 eV. Of that relaxation, 0.34 eV is the correction for the cell's size, mostly for the ions' polarisation beyond it. The motion and its forces are only those within the cell. By the forces that set off that motion, the phonons' mean energy is 58 meV, and so the Huang–Rhys factor is 14. That makes the band 0.52 eV wide at half its height in the cold, and 0.58 eV at 300 K. The two states' parabolas cross 1.00 eV up, which is the classical barrier to capture without light. Any error in HSE06's gap passes into these energies.", "At a charge of +5, 0, −2, −3 and −4 at least one starting structure didn't settle, or moved atoms too far out for this cell, and is left out. Where Fe has a partly filled d or f shell, its levels are less sure, since r²SCAN misplaces such a shell. The spin isn't settled, since with two unpaired electrons the charge of +4 lies only about 0.12 eV higher than with four; and with three unpaired electrons the charge of −1 lies only about 0.11 eV higher than with five. That near the valence-band top, and at so high a charge, (+5/+4) and (+4/+3) may not lie in the gap at all, given the error of the correction for the cell's size. At a charge of +5 the correction for the cell's size is 2.6 eV. It takes the charge as a point, and hasn't been tested here at so high a charge, so what rests on that state is less sure than usual. The search stops at a charge of +5, though the defect may have more electrons to lose. So a level may be missing, and the formation energy too high where the Fermi level is low. Runs beyond it were made, but some didn't settle or moved atoms too far out for this cell.", "These further numbers aren't settled. A state at a charge of −4 isn't counted, since a rearrangement reached the far half of the cell. If it is counted, then by r²SCAN's own states, at +5, +4, +3, +2, +1, 0, −1, −2, −3 and −4, (−1/−4) lies 0.66 eV below the conduction-band bottom.", "The chemical potentials rest on energies at 0 K in r²SCAN, by our DFT code, of the elements, the host and any competing phases, each relaxed within its symmetry and searched for lower magnetic states in small cells. Those phases were picked from lists of known and predicted crystals by earlier calculations and learned potentials' estimates, so one may have been missed. Unmeasured cells that seem to be only the host with a little of the guest weren't counted.", "Only the nearest neighbours are listed, so longer bonds may be left out."], "on HSE06": ["The defect's levels aren't settled, since at a charge of −4 a rearrangement reached the far half of the cell. Started from the same rearrangement, the perfect supercell gains nothing that matters in PBEsol, so the rearrangement is the defect's own, and reaches too far for this cell. The study goes on without counting those runs of the defect, so none of the numbers below is settled. That leaves no calculated state at a charge of −4, though one there may be stable. It may lie far lower, so any formation energy below may be far too high, and any charge beyond those that were calculated is a guess.", "Our DFT code then relaxed the perfect cell and 13 of the defect's structures in HSE06, on the same lattice. The perfect cell's atoms moved by up to 0.02 Å, which gained 0.09 eV, and the defect's structures were given the same moves beforehand. The valence-band top and the gap of 4.20 eV are HSE06's by our DFT code for the crystal's own cell, whose atoms were relaxed likewise, but on a k-mesh and with its symmetry kept. That widened the gap by 0.03 eV.", "At each structure's end our DFT code searched for a lower electronic state, with the net spin free. The atoms were held in that search, so it can miss a state that is lower only once they have moved. For the states that count it found none more than 0.03 eV lower.", "Its levels in HSE06 aren't settled, since not every run finished soundly.", "These further numbers aren't settled. A state at a charge of −2 isn't counted, since in the hybrid even the atoms far from the defect moved a long way. A state at a charge of −4 isn't counted, since a rearrangement reached the far half of the cell before the hybrid's own relaxation. A state at a charge of +5 isn't counted, since our DFT code's search led to an electronic state 0.49 eV lower, for which there is no sound result. If they are counted, then by HSE06's own states, at +5, +4, +3, +2, +1, 0, −1, −2, −3 and −4, (+3/+2) lies 1.13 eV above the valence-band top, (+2/−1) lies 1.43 eV below the conduction-band bottom, (−1/−2) lies 0.53 eV below the conduction-band bottom, (−2/−4) lies 0.53 eV below the conduction-band bottom and the uncounted state at a charge of +5 misses being stable by 0.41 eV."], "on DD-RSH-CAM": ["The defect's levels aren't settled, since at a charge of −4 a rearrangement reached the far half of the cell. Started from the same rearrangement, the perfect supercell gains nothing that matters in PBEsol, so the rearrangement is the defect's own, and reaches too far for this cell. The study goes on without counting those runs of the defect, so none of the numbers below is settled. That leaves no calculated state at a charge of −4, though one there may be stable. It may lie far lower, so any formation energy below may be far too high, and any charge beyond those that were calculated is a guess.", "Our DFT code then relaxed the perfect cell and 13 of the defect's structures in DD-RSH-CAM, on the same lattice. The perfect cell's atoms moved by up to 0.05 Å, which gained 0.74 eV, and the defect's structures were given the same moves beforehand. The valence-band top and the gap of 4.97 eV are DD-RSH-CAM's by our DFT code for the crystal's own cell, whose atoms were relaxed likewise, but on a k-mesh and with its symmetry kept. That widened the gap by 0.08 eV. DD-RSH-CAM's share of exact exchange falls from 100% at short range to 20% at long range, which is the inverse of the crystal's electronic permittivity, and is half way between at 0.4 Å.", "At each structure's end our DFT code searched for a lower electronic state, with the net spin free. The atoms were held in that search, so it can miss a state that is lower only once they have moved. At a charge of 0 the state that counts is that search's, with six unpaired electrons, and lies 0.69 eV below the state with two unpaired electrons from which the search began, which is part of its gain on relaxing.", "Its levels in DD-RSH-CAM aren't settled, since not every run finished soundly.", "That puts (+5/+4) 4.09 eV, (+4/+3) 4.05 eV, (+3/+2) 2.66 eV, (+2/−1) 1.44 eV and (−1/−3) 0.34 eV below HSE06's conduction-band bottom.", "These further numbers aren't settled. A state at a charge of −2 isn't counted, since in the hybrid even the atoms far from the defect moved a long way. A state at a charge of −4 isn't counted, since a rearrangement reached the far half of the cell before the hybrid's own relaxation. A state at a charge of +5 isn't counted, since our DFT code's search led to an electronic state 3.70 eV lower, for which there is no sound result. A state at a charge of −3 isn't counted, since our DFT code's search led to an electronic state 1.49 eV lower, for which there is no sound result. If they are counted, then by DD-RSH-CAM's own states, at +5, +4, +3, +2, +1, 0, −1, −2, −3 and −4, (+4/+3) lies 0.66 eV above the valence-band top, (+3/+2) lies 1.78 eV above the valence-band top, (+2/−1) lies 1.78 eV below the conduction-band bottom, (−1/−2) lies 0.58 eV below the conduction-band bottom, (−2/−4) lies 0.05 eV below the conduction-band bottom, the uncounted state at a charge of +5 misses being stable by 1.70 eV and the uncounted state at a charge of −3 misses being stable by 1.63 eV."]}, "run_times": ["HSE06 single point, with a search for lower states, in our DFT code (48 atoms): 451 s on 8 vCPUs (Intel Xeon).", "HSE06 relaxation, with a search for lower states, in our DFT code, 14 runs (48 to 49 atoms): 309 to 4,456 s each on 8 vCPUs (Intel Xeon).", "HSE06 band edges of the host in our DFT code (12 atoms): 13 s on 16 vCPUs (AMD EPYC).", "HSE06 relaxation of the host's own cell in our DFT code (12 atoms): 64 s on 8 vCPUs (Intel Xeon).", "HSE06 band edges of the host in our DFT code (12 atoms): 73 s on 8 vCPUs (Intel Xeon).", "DD-RSH-CAM single point, with a search for lower states, in our DFT code (48 atoms): 229 s on 8 vCPUs (AMD EPYC).", "DD-RSH-CAM relaxation, with a search for lower states, in our DFT code, 14 runs (48 to 49 atoms): 555 to 17,573 s each on 8 vCPUs (AMD EPYC, Intel Xeon).", "DD-RSH-CAM band edges of the host in our DFT code (12 atoms): 32 s on 16 vCPUs (AMD EPYC).", "DD-RSH-CAM relaxation of the host's own cell in our DFT code (12 atoms): 380 s on 8 vCPUs (Intel Xeon).", "DD-RSH-CAM band edges of the host in our DFT code (12 atoms): 66 s on 8 vCPUs (AMD EPYC)."]}